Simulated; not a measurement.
{"material": "In₀.₁₂₅Al₀.₆₂₅Ga₀.₂₅N/In₀.₂₅Ga₀.₇₅N on GaN(0001)", "family": "junctions of wurtzite nitrides and oxides", "design": {"substrate": "GaN", "face": "0001", "first": "In0.125Al0.625Ga0.25N", "second": "In0.25Ga0.75N"}, "junction": "In₀.₁₂₅Al₀.₆₂₅Ga₀.₂₅N/In₀.₂₅Ga₀.₇₅N on GaN(0001)", "substrate": "GaN", "face": "0001", "method": "VASP. Each layer is strained to the substrate's lattice and relaxed in r²SCAN+rVV10. Its band edges are HSE06's, plus the shift that spin–orbit coupling gives the valence edge in r²SCAN. A superlattice of the two, relaxed in r²SCAN, lines them up. An alloy's conduction edge is the centre of its lowest unfolded valley.", "check_against_measurements": {"summary": "Against ten measured wurtzite junctions, all with GaN or ZnO as one side, changes in the barrier for holes were worse than predicting none. That comes from ScAlN on GaN, which missed a second-hand value (Jin et al., 2020, as quoted by Lonergan et al., 2026) by 0.79 eV. Our DFT code gives the same barrier within 0.01, and the cause is unchecked. Scandium was left out of these rules after that was seen. The other nine missed by 0.07 on average, where their measured barriers average only 0.11 and none is over 0.25, so they miss the bar too. Of four barriers for electrons, two came out at about half the measured value, and one at over twice it. Larger barriers are unchecked, and the gaps weren't scored.", "properties": {"barrier for electrons": {"bar": "missed, with only four measured junctions against the six needed, which were 0.18 eV off on barriers that average 0.33", "least_change_taken_as_resolved": "0.35 eV"}, "barrier for holes": {"bar": "missed, with an error in a change of 0.25 eV, or 0.09 without one junction with scandium, where predicting no change has 0.17 and the bar is half of that", "least_change_taken_as_resolved": "0.35 eV"}}, "failed": {"barrier for holes, counting one junction with scandium, which was then left out of the family": "an error in a change of 0.25 eV, against a bar of 0.09 and 0.17 for predicting no change"}}, "limits": "The atoms are at rest and the interfaces abrupt. Each layer is taken as coherent and uniform, whether or not it could be grown so. This method's gaps are mostly too small, by up to about 0.3 eV in cubic III–V compounds, 0.5 in cubic II–VI ones and 0.9 in ZnO, so it can close a narrow gap that is really open. On this polar face the layers' polarisation gives them fields. The barriers are the steps at the interfaces, without those. An alloy's small cell can split its top valence bands without any strain, which lifts its valence edge. The small cell also mixes the valleys, so the conduction edge can lie 0.3 eV above the cell's lowest level, and is then uncertain by about 0.1. The line-up is the mean over two cuts of the alloy's cell, of which the first is shown.", "definition": "A barrier is the step in energy that a carrier meets in passing from the first layer into the second, as the mean of the superlattice's two interfaces. For electrons it is the second layer's conduction edge less the first's, and for holes the first layer's valence edge less the second's.", "barriers_eV": {"HSE06": {"electrons": -1.004, "holes": -0.521}, "HSE06 with spin–orbit coupling": {"electrons": -1.004, "holes": -0.517}}, "alignment_as_calculated": "of type I, with both carriers in the second layer", "fields_along_0001_in_the_superlattices_layers_MV_per_cm": [4.3, -4.5], "first_layer": {"material": "In0.125Al0.625Ga0.25N", "cell": "one special quasirandom structure of 32 atoms", "unstrained_a_by_Vegards_law_A": 3.177, "mean_strain_in_plane_percent": 0.16, "strain_along_growth_axis_percent": 0.13, "mean_tensile_stress_in_plane_GPa": 0.9, "mean_bond_lengths_A": {"Al–N": 1.907, "Ga–N": 1.953, "In–N": 2.095}, "band_gap_eV": {"HSE06": 3.817, "HSE06 with spin–orbit coupling": 3.817}, "HSE06_valleys_above_conduction_edge_eV": {"Γ": [0.0], "U": [1.69, 1.75, 1.69], "K": [2.22], "M": [2.5, 2.54, 2.47]}, "r2SCAN_splitting_of_top_two_valence_bands_by_strain_and_the_cells_low_symmetry_eV": 0.098, "structure_before_relaxing": {"cell_A": [[6.364, 0.0, 0.0], [-3.182, 5.511, 0.0], [0.0, 0.0, 10.222]], "symbols": ["In", "N", "Al", "N", "Al", "N", "Ga", "N", "Al", "N", "Al", "N", "Ga", "N", "Al", "N", "Ga", "N", "Al", "N", "Al", "N", "In", "N", "Al", "N", "Al", "N", "Ga", "N", "Al", "N"], "positions_A": [[0.0, 1.837, 1.278], [0.0, 1.837, 3.194], [1.591, 0.919, 3.833], [1.591, 0.919, 0.639], [0.0, 1.837, 6.389], [0.0, 1.837, 8.306], [1.591, 0.919, 8.945], [1.591, 0.919, 5.75], [-1.591, 4.593, 1.278], [-1.591, 4.593, 3.194], [0.0, 3.674, 3.833], [0.0, 3.674, 0.639], [-1.591, 4.593, 6.389], [-1.591, 4.593, 8.306], [0.0, 3.674, 8.945], [0.0, 3.674, 5.75], [3.182, 1.837, 1.278], [3.182, 1.837, 3.194], [4.773, 0.919, 3.833], [4.773, 0.919, 0.639], [3.182, 1.837, 6.389], [3.182, 1.837, 8.306], [4.773, 0.919, 8.945], [4.773, 0.919, 5.75], [1.591, 4.593, 1.278], [1.591, 4.593, 3.194], [3.182, 3.674, 3.833], [3.182, 3.674, 0.639], [1.591, 4.593, 6.389], [1.591, 4.593, 8.306], [3.182, 3.674, 8.945], [3.182, 3.674, 5.75]]}, "structure_after_relaxing": {"cell_A": [[6.364, 0.0, 0.0], [-3.182, 5.511, 0.0], [0.0, 0.0, 10.245]], "symbols": ["In", "N", "Al", "N", "Al", "N", "Ga", "N", "Al", "N", "Al", "N", "Ga", "N", "Al", "N", "Ga", "N", "Al", "N", "Al", "N", "In", "N", "Al", "N", "Al", "N", "Ga", "N", "Al", "N"], "positions_A": [[0.031, 1.86, 1.335], [-0.0, 1.828, 3.454], [1.598, 0.894, 3.884], [1.691, 0.83, 0.6], [0.014, 1.85, 6.331], [0.094, 1.943, 8.234], [1.607, 0.931, 8.895], [1.599, 0.934, 5.773], [-1.576, 4.593, 1.254], [-1.588, 4.59, 3.193], [-0.01, 3.686, 3.862], [0.008, 3.82, 0.58], [-1.601, 4.581, 6.391], [-1.6, 4.547, 8.353], [0.013, 3.689, 8.918], [-0.012, 3.657, 5.739], [3.166, 1.841, 1.328], [3.168, 1.829, 3.298], [4.756, 0.898, 3.88], [4.683, 0.83, 0.789], [3.166, 1.856, 6.341], [3.091, 1.956, 8.219], [4.762, 0.925, 8.925], [4.763, 0.946, 5.793], [1.579, 4.578, 1.31], [1.582, 4.574, 3.234], [3.184, 3.675, 3.81], [3.178, 3.714, 0.651], [1.598, 4.565, 6.359], [1.602, 4.447, 8.298], [3.171, 3.673, 8.951], [3.191, 3.644, 5.696]]}}, "second_layer": {"material": "In0.25Ga0.75N", "cell": "one special quasirandom structure of 32 atoms", "unstrained_a_by_Vegards_law_A": 3.272, "mean_strain_in_plane_percent": -2.75, "strain_along_growth_axis_percent": 1.76, "mean_tensile_stress_in_plane_GPa": -11.3, "mean_bond_lengths_A": {"Ga–N": 1.941, "In–N": 2.091}, "band_gap_eV": {"HSE06": 2.291, "HSE06 with spin–orbit coupling": 2.295}, "HSE06_valleys_above_conduction_edge_eV": {"Γ": [0.0], "U": [2.46, 2.48, 2.5], "K": [3.32], "M": [3.79, 3.77, 3.75]}, "r2SCAN_splitting_of_top_two_valence_bands_by_strain_and_the_cells_low_symmetry_eV": 0.06, "structure_before_relaxing": {"cell_A": [[6.364, 0.0, 0.0], [-3.182, 5.511, 0.0], [0.0, 0.0, 10.807]], "symbols": ["In", "N", "Ga", "N", "Ga", "N", "Ga", "N", "Ga", "N", "In", "N", "Ga", "N", "Ga", "N", "Ga", "N", "Ga", "N", "In", "N", "Ga", "N", "Ga", "N", "Ga", "N", "In", "N", "Ga", "N"], "positions_A": [[0.0, 1.837, 1.351], [0.0, 1.837, 3.377], [1.591, 0.919, 4.053], [1.591, 0.919, 0.675], [0.0, 1.837, 6.755], [0.0, 1.837, 8.781], [1.591, 0.919, 9.456], [1.591, 0.919, 6.079], [-1.591, 4.593, 1.351], [-1.591, 4.593, 3.377], [0.0, 3.674, 4.053], [0.0, 3.674, 0.675], [-1.591, 4.593, 6.755], [-1.591, 4.593, 8.781], [0.0, 3.674, 9.456], [0.0, 3.674, 6.079], [3.182, 1.837, 1.351], [3.182, 1.837, 3.377], [4.773, 0.919, 4.053], [4.773, 0.919, 0.675], [3.182, 1.837, 6.755], [3.182, 1.837, 8.781], [4.773, 0.919, 9.456], [4.773, 0.919, 6.079], [1.591, 4.593, 1.351], [1.591, 4.593, 3.377], [3.182, 3.674, 4.053], [3.182, 3.674, 0.675], [1.591, 4.593, 6.755], [1.591, 4.593, 8.781], [3.182, 3.674, 9.456], [3.182, 3.674, 6.079]]}, "structure_after_relaxing": {"cell_A": [[6.364, 0.0, 0.0], [-3.182, 5.511, 0.0], [0.0, 0.0, 10.816]], "symbols": ["In", "N", "Ga", "N", "Ga", "N", "Ga", "N", "Ga", "N", "In", "N", "Ga", "N", "Ga", "N", "Ga", "N", "Ga", "N", "In", "N", "Ga", "N", "Ga", "N", "Ga", "N", "In", "N", "Ga", "N"], "positions_A": [[0.011, 1.839, 1.371], [0.015, 1.752, 3.454], [1.587, 0.896, 4.066], [1.681, 0.868, 0.589], [-0.005, 1.801, 6.788], [-0.013, 1.817, 8.795], [1.587, 0.901, 9.476], [1.512, 0.854, 6.037], [-1.591, 4.611, 1.321], [-1.661, 4.658, 3.257], [-0.009, 3.709, 4.134], [-0.014, 3.78, 0.599], [-1.618, 4.591, 6.794], [-1.625, 4.585, 8.777], [-0.028, 3.674, 9.468], [-0.079, 3.624, 6.241], [3.17, 1.821, 1.355], [3.172, 1.826, 3.349], [4.78, 0.911, 4.021], [4.679, 0.882, 0.64], [3.192, 1.852, 6.786], [3.179, 1.849, 8.911], [4.761, 0.922, 9.535], [4.866, 0.959, 5.95], [1.581, 4.603, 1.314], [1.665, 4.644, 3.268], [3.195, 3.693, 3.955], [3.185, 3.666, 0.703], [1.65, 4.601, 6.854], [1.603, 4.588, 8.963], [3.192, 3.671, 9.57], [3.291, 3.734, 5.893]]}}, "superlattice_before_relaxing": {"cell_A": [[6.364, 0.0, 0.0], [-3.182, 5.511, 0.0], [0.0, 0.0, 31.591]], "symbols": ["In", "N", "Al", "N", "Al", "N", "Ga", "N", "Al", "N", "Al", "N", "Ga", "N", "Al", "N", "Ga", "N", "Al", "N", "Al", "N", "In", "N", "Al", "N", "Al", "N", "Ga", "N", "Al", "N", "In", "N", "Al", "N", "Al", "N", "Al", "N", "Ga", "N", "Al", "N", "Al", "N", "Al", "N", "In", "N", "Ga", "N", "Ga", "N", "Ga", "N", "Ga", "N", "In", "N", "Ga", "N", "Ga", "N", "Ga", "N", "Ga", "N", "In", "N", "Ga", "N", "Ga", "N", "Ga", "N", "In", "N", "Ga", "N", "In", "N", "Ga", "N", "Ga", "N", "In", "N", "Ga", "N", "Ga", "N", "Ga", "N", "Ga", "N"], "positions_A": [[0.031, 1.86, 1.335], [-0.0, 1.828, 3.454], [1.598, 0.894, 3.884], [1.691, 0.83, 0.6], [0.014, 1.85, 6.331], [0.094, 1.943, 8.234], [1.607, 0.931, 8.895], [1.599, 0.934, 5.773], [-1.576, 4.593, 1.254], [-1.588, 4.59, 3.193], [-0.01, 3.686, 3.862], [0.008, 3.82, 0.58], [-1.601, 4.581, 6.391], [-1.6, 4.547, 8.353], [0.013, 3.689, 8.918], [-0.012, 3.657, 5.739], [3.166, 1.841, 1.328], [3.168, 1.829, 3.298], [4.756, 0.898, 3.88], [4.683, 0.83, 0.789], [3.166, 1.856, 6.341], [3.091, 1.956, 8.219], [4.762, 0.925, 8.925], [4.763, 0.946, 5.793], [1.579, 4.578, 1.31], [1.582, 4.574, 3.234], [3.184, 3.675, 3.81], [3.178, 3.714, 0.651], [1.598, 4.565, 6.359], [1.602, 4.447, 8.298], [3.171, 3.673, 8.951], [3.191, 3.644, 5.696], [0.031, 1.86, 11.58], [-0.0, 1.828, 13.699], [1.598, 0.894, 14.129], [1.691, 0.83, 10.845], [-1.576, 4.593, 11.499], [-1.588, 4.59, 13.438], [-0.01, 3.686, 14.107], [0.008, 3.82, 10.825], [3.166, 1.841, 11.573], [3.168, 1.829, 13.543], [4.756, 0.898, 14.125], [4.683, 0.83, 11.034], [1.579, 4.578, 11.555], [1.582, 4.574, 13.48], [3.184, 3.675, 14.056], [3.178, 3.714, 10.896], [0.011, 1.839, 16.739], [0.015, 1.752, 18.822], [1.587, 0.896, 19.434], [1.681, 0.868, 15.957], [-0.005, 1.801, 22.156], [-0.013, 1.817, 24.163], [1.587, 0.901, 24.843], [1.512, 0.854, 21.405], [-1.591, 4.611, 16.689], [-1.661, 4.658, 18.624], [-0.009, 3.709, 19.501], [-0.014, 3.78, 15.967], [-1.618, 4.591, 22.162], [-1.625, 4.585, 24.144], [-0.028, 3.674, 24.835], [-0.079, 3.624, 21.608], [3.17, 1.821, 16.723], [3.172, 1.826, 18.716], [4.78, 0.911, 19.389], [4.679, 0.882, 16.007], [3.192, 1.852, 22.154], [3.179, 1.849, 24.279], [4.761, 0.922, 24.903], [4.866, 0.959, 21.318], [1.581, 4.603, 16.682], [1.665, 4.644, 18.636], [3.195, 3.693, 19.323], [3.185, 3.666, 16.071], [1.65, 4.601, 22.221], [1.603, 4.588, 24.331], [3.192, 3.671, 24.937], [3.291, 3.734, 21.261], [0.011, 1.839, 27.554], [0.015, 1.752, 29.638], [1.587, 0.896, 30.25], [1.681, 0.868, 26.772], [-1.591, 4.611, 27.504], [-1.661, 4.658, 29.44], [-0.009, 3.709, 30.317], [-0.014, 3.78, 26.783], [3.17, 1.821, 27.538], [3.172, 1.826, 29.532], [4.78, 0.911, 30.205], [4.679, 0.882, 26.823], [1.581, 4.603, 27.497], [1.665, 4.644, 29.451], [3.195, 3.693, 30.138], [3.185, 3.666, 26.886]]}, "superlattice_after_relaxing": {"cell_A": [[6.364, 0.0, 0.0], [-3.182, 5.511, 0.0], [0.0, 0.0, 31.591]], "symbols": ["In", "N", "Al", "N", "Al", "N", "Ga", "N", "Al", "N", "Al", "N", "Ga", "N", "Al", "N", "Ga", "N", "Al", "N", "Al", "N", "In", "N", "Al", "N", "Al", "N", "Ga", "N", "Al", "N", "In", "N", "Al", "N", "Al", "N", "Al", "N", "Ga", "N", "Al", "N", "Al", "N", "Al", "N", "In", "N", "Ga", "N", "Ga", "N", "Ga", "N", "Ga", "N", "In", "N", "Ga", "N", "Ga", "N", "Ga", "N", "Ga", "N", "In", "N", "Ga", "N", "Ga", "N", "Ga", "N", "In", "N", "Ga", "N", "In", "N", "Ga", "N", "Ga", "N", "In", "N", "Ga", "N", "Ga", "N", "Ga", "N", "Ga", "N"], "positions_A": [[-0.011, 1.773, 1.295], [-0.003, 1.829, 3.419], [1.599, 0.911, 3.877], [1.692, 0.789, 0.574], [0.022, 1.865, 6.334], [0.102, 1.957, 8.229], [1.612, 0.942, 8.904], [1.606, 0.952, 5.76], [-1.601, 4.587, 1.313], [-1.606, 4.608, 3.217], [-0.004, 3.696, 3.827], [-0.006, 3.798, 0.803], [-1.591, 4.591, 6.379], [-1.591, 4.559, 8.34], [0.02, 3.701, 8.923], [-0.002, 3.664, 5.709], [3.175, 1.814, 1.268], [3.183, 1.832, 3.251], [4.764, 0.916, 3.896], [4.653, 0.787, 0.567], [3.17, 1.865, 6.352], [3.099, 1.965, 8.222], [4.774, 0.939, 8.938], [4.767, 0.962, 5.793], [1.588, 4.588, 1.316], [1.602, 4.611, 3.227], [3.184, 3.681, 3.815], [3.174, 3.707, 0.637], [1.6, 4.574, 6.359], [1.607, 4.462, 8.292], [3.179, 3.686, 8.948], [3.193, 3.647, 5.693], [0.042, 1.879, 11.611], [0.008, 1.844, 13.732], [1.626, 0.9, 14.128], [1.696, 0.844, 10.851], [-1.571, 4.603, 11.509], [-1.587, 4.593, 13.444], [0.003, 3.716, 14.133], [0.016, 3.832, 10.825], [3.176, 1.864, 11.573], [3.175, 1.854, 13.53], [4.744, 0.898, 14.112], [4.696, 0.845, 11.042], [1.592, 4.587, 11.559], [1.597, 4.575, 13.474], [3.188, 3.682, 14.1], [3.188, 3.731, 10.882], [0.008, 1.833, 16.692], [0.018, 1.749, 18.797], [1.589, 0.896, 19.417], [1.708, 0.861, 15.985], [-0.004, 1.798, 22.151], [-0.018, 1.809, 24.171], [1.578, 0.893, 24.849], [1.508, 0.849, 21.403], [-1.59, 4.608, 16.699], [-1.662, 4.65, 18.639], [-0.003, 3.7, 19.487], [0.004, 3.804, 16.002], [-1.617, 4.587, 22.158], [-1.627, 4.579, 24.153], [-0.035, 3.662, 24.84], [-0.08, 3.618, 21.605], [3.186, 1.83, 16.72], [3.182, 1.83, 18.724], [4.789, 0.914, 19.383], [4.668, 0.862, 15.982], [3.188, 1.841, 22.15], [3.172, 1.835, 24.285], [4.757, 0.915, 24.901], [4.867, 0.957, 21.322], [1.602, 4.605, 16.7], [1.679, 4.642, 18.655], [3.201, 3.69, 19.338], [3.19, 3.673, 16.018], [1.643, 4.598, 22.218], [1.592, 4.58, 24.337], [3.185, 3.662, 24.922], [3.288, 3.727, 21.282], [-0.005, 1.822, 27.589], [-0.013, 1.737, 29.704], [1.606, 0.885, 30.224], [1.664, 0.858, 26.794], [-1.612, 4.592, 27.503], [-1.7, 4.639, 29.45], [-0.011, 3.733, 30.28], [-0.027, 3.76, 26.803], [3.162, 1.82, 27.525], [3.164, 1.838, 29.522], [4.728, 0.884, 30.212], [4.672, 0.873, 26.83], [1.578, 4.589, 27.481], [1.672, 4.636, 29.437], [3.166, 3.683, 30.194], [3.174, 3.656, 26.873]]}, "run_times": ["r²SCAN+rVV10 relaxation of a strained layer in VASP, 2 runs (32 atoms): 1,411 to 1,877 s each on 16 vCPUs (Intel Xeon).", "r²SCAN and HSE06 levels of a strained layer in VASP, 2 runs (32 atoms): 1,730 to 3,536 s each on 16 vCPUs (AMD EPYC).", "r²SCAN levels of a strained layer, without and with spin–orbit coupling, in VASP, 2 runs (32 atoms): 815 to 1,891 s each on 16 vCPUs (AMD EPYC).", "r²SCAN relaxation of the superlattice in VASP, 2 runs (96 atoms): 2,109 to 2,611 s each on 60 vCPUs (Intel Xeon)."]}